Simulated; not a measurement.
{"material": "amorphous In₇₇Sn₁₇Ga₆ oxide", "nominal_atomic_percent": {"Ga": 2.32, "In": 29.79, "O": 61.32, "Sn": 6.58}, "how_its_cells_were_made": "The learned potential PET-MAD-S 1.6 cooled 6 melts of about 101 atoms (starting temperature 3100 to 3600 K) at 73 to 210 K/ps, with its pressure corrected to DFT's, to 45% of their starting temperature, and then to 300 K in a few ps. VASP, in r²SCAN+rVV10 without spin, then relaxed each glass's atoms and volume at 0 K. Springs kept the hot anions from pairing. So fast a quench leaves more disorder than a real glass has, and the composition may really crystallise or unmix.", "cell": "Number 1 of 6. One cell's values scatter about the glass's.", "atoms_in_the_cell": {"Ga": 2, "In": 30, "O": 62, "Sn": 7}, "structure": {"method": "A learned potential's quench, last relaxed in r²SCAN+rVV10 by our DFT code.", "cubic_cell_side_angstrom": 10.906, "positions_angstrom": {"Ga": [[5.61, 9.12, 7.94], [4.37, 2.89, 2.8]], "In": [[8.39, 3.78, 8.6], [0.94, 9.67, 3.35], [8.29, 3.96, 5.31], [5.61, 10.75, 5.02], [3.14, 3.2, 8.14], [0.08, 2.13, 7.05], [0.84, 7.12, 0.84], [8.83, 0.48, 5.1], [3.12, 8.26, 5.14], [6.68, 4.91, 2.72], [3.74, 10.62, 2.0], [6.21, 10.01, 0.07], [2.88, 7.95, 9.06], [8.71, 9.42, 2.16], [8.61, 10.05, 8.03], [10.79, 1.79, 3.07], [1.75, 4.97, 3.37], [6.8, 7.53, 4.93], [4.3, 7.28, 2.23], [7.45, 1.62, 2.52], [5.47, 2.54, 10.72], [1.77, 2.16, 0.7], [3.37, 5.03, 0.02], [2.68, 1.39, 5.17], [1.71, 5.72, 6.46], [0.45, 4.66, 9.32], [0.59, 9.3, 6.71], [6.9, 6.74, 0.07], [5.99, 1.84, 7.44], [8.62, 6.93, 7.67]], "O": [[0.61, 3.56, 2.14], [8.02, 0.27, 0.99], [9.74, 5.3, 8.18], [10.74, 9.06, 1.37], [4.36, 2.52, 6.22], [6.63, 3.85, 7.44], [7.19, 8.49, 6.94], [8.59, 8.14, 3.82], [10.81, 6.29, 2.54], [4.41, 1.05, 3.69], [7.83, 5.16, 0.95], [5.76, 5.96, 5.94], [2.96, 3.32, 4.15], [10.06, 0.05, 6.73], [4.8, 7.41, 8.23], [3.69, 4.93, 7.08], [0.0, 0.99, 0.79], [0.65, 1.89, 5.03], [9.04, 2.76, 1.37], [2.12, 7.69, 6.98], [4.58, 10.49, 7.01], [4.91, 6.42, 0.4], [1.91, 0.63, 2.54], [9.96, 8.43, 7.89], [1.21, 3.95, 7.44], [4.31, 9.54, 9.45], [4.59, 4.79, 3.09], [2.06, 10.18, 5.29], [10.16, 2.73, 9.36], [8.51, 6.16, 5.72], [7.42, 2.23, 9.74], [8.78, 4.97, 3.45], [10.53, 5.58, 0.07], [4.79, 4.27, 9.5], [9.03, 2.76, 6.79], [2.05, 6.14, 9.63], [2.06, 3.48, 10.02], [1.94, 8.62, 10.89], [8.86, 2.24, 4.01], [7.27, 10.77, 3.68], [7.19, 6.05, 8.99], [2.79, 8.68, 3.03], [0.31, 5.26, 4.98], [6.39, 3.62, 4.51], [2.33, 0.47, 10.48], [3.01, 6.11, 4.76], [5.1, 8.78, 4.85], [2.5, 6.04, 1.69], [0.32, 8.19, 4.84], [3.6, 3.07, 1.13], [6.22, 6.91, 3.0], [9.82, 10.72, 9.66], [4.51, 1.68, 8.95], [6.1, 2.99, 1.86], [10.04, 10.72, 3.45], [6.81, 10.18, 8.99], [7.14, 0.5, 6.4], [1.56, 9.77, 8.56], [7.73, 8.54, 0.46], [2.11, 1.39, 7.46], [5.01, 9.11, 1.53], [5.15, 0.74, 0.77]], "Sn": [[9.7, 4.67, 1.64], [4.56, 4.49, 5.16], [9.93, 6.7, 4.31], [0.66, 10.17, 10.6], [3.22, 0.11, 8.63], [5.49, 5.54, 7.96], [9.18, 1.49, 10.68]]}}, "density": {"method": "The volume that VASP's r²SCAN+rVV10 gave after the learned potential's quench.", "known_error": "It was 4% from the measured density (root mean square) in 45 oxide glasses and dense films.", "g_per_cm3": 6.92}, "thermal_conductivity": {"method": "Calculated by the harmonic theory of Allen and Feldman, in r²SCAN+rVV10 without spin, by our plane-wave PAW DFT code. That relaxed the cell's atoms again at its volume, to 0.003 eV/Å, and found its force constants by perturbation theory, at 500 eV and Γ. They were interpolated to 4×4×4 wavevectors, with the long-ranged forces of the Born charges. A mode's diffusivity sums its couplings to the others by the heat flux, and we gave that sum's delta function a Gaussian's standard deviation of 1 meV, which is four spacings of the lower half of the modes. The modes have Bose–Einstein statistics, and the structure is frozen at every temperature. Anharmonicity, the long free paths of sound waves, any electrons' heat and a film's interfaces are left out.", "known_error": "It usually reads low, and it failed its check on films. For about 55 bulk oxide glasses at room temperature, it gave a median 0.8 of the measured value, and 0.65 to 1.1 for eight in ten. About a quarter of those were measured as diffusivities, which we multiplied by our own heat capacities. For 19 oxide and nitride films the median was 0.8 too, but that range was 0.5 to 1.6, and it predicted the changes between one laboratory's films no better than assuming none. In–Zn and In–Ga–Zn oxides read 0.45 to 0.75, and no oxide of Hf or Zr could be checked. Other temperatures are nearly unchecked, and the cold values can be much lower still, as Si₃N₄'s was at 100 K.", "at_300_k_w_per_m_k": 0.839, "along_x_y_and_z_at_300_k_w_per_m_k": [0.875, 0.849, 0.792], "by_temperature_w_per_m_k": {"100 K": 0.46, "150 K": 0.61, "200 K": 0.716, "250 K": 0.788, "300 K": 0.839, "400 K": 0.899, "500 K": 0.932, "600 K": 0.951}}, "dielectric_response": {"method": "Perturbation theory in r²SCAN+rVV10 by our DFT code, on a shifted 2×2×2 mesh, with the ions' part from the harmonic modes at Γ. One soft mode can dominate that part in a cell.", "known_error": "These weren't themselves checked against measurements. In 356 oxide cells both constants were a median 2% above those of a method in VASP, whose static constant erred by about 25% against measured oxides. That one was 1.6 to 1.8 times too high for five of nine films with much La or Zr, and only 0.4 to 0.6 of the four highest measured constants, those of Nb₂O₅, SrTa₂O₆, LaLuO₃ and a bismuth borate.", "electronic_dielectric_constant": 4.52, "static_dielectric_constant": 17.4, "mean_born_charges_e": {"Ga": 3.06, "In": 3.3, "O": -2.16, "Sn": 4.11}}, "notes_on_the_results": {"remarks": ["2 of the 6 melts showed Bragg peaks at first, and ended amorphous only when cooled again, faster."]}, "run_times": ["r²SCAN+rVV10 relaxation, perturbation theory with a field and Allen–Feldman sums in our DFT code (101 atoms): 715 s on 16 vCPUs (AMD EPYC)."]}